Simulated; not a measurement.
{"formula": "LaScCu2Si2", "space_group": "P-3m1", "property": "band gap", "method": {"name": "HSE06, without phonons or spin–orbit coupling", "program": "dft", "known_error": "In our tests HSE06 closed several narrow gaps, of up to 0.3 eV, and an optical one of 0.75 eV. A zero can also be false where the real crystal has a lower symmetry."}, "values": {"band_gap_eV": 0.0}, "structure": {"cell": {"a": 4.153, "c": 7.378}, "sites": [["La", "1a", 0, 0, 0], ["Sc", "1b", 0, 0, 0.5], ["Cu", "2d", "1/3", "2/3", 0.3136], ["Si", "2d", "1/3", "2/3", 0.7158]], "relaxed_in": "r²SCAN", "starting_structure": "a calculated one from the Alexandria database"}, "ground_state": {"method": "r²SCAN", "program": "dft", "energy_above_hull_meV_per_atom": 0, "band_gap_eV": 0.0, "magnetic_order": "none"}, "run_times": {"this_property": ["HSE06 single point with band energies (6 atoms, 196 k-points, bands at 6 k-points): 85 s on 16 vCPUs (AMD EPYC)."]}}